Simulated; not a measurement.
{"formula": "Sc3ZnO", "space_group": "P6_3/m", "property": "optical response and colour of a metal", "method": {"name": "r²SCAN", "program": "dft", "known_error": "In our tests on 21 metals, its reflectance near 633 nm missed the measured one by 4 percentage points in the median, but by 19 to 28 in copper, TiN and AuAl₂, and in an earlier test by 38 in VN."}, "notes": ["The spectrum is that of independent particles, without local fields or spin–orbit coupling. The free electrons' damping isn't calculated, but taken as 0.1 eV. The transitions between bands are smeared by 0.1 eV, and their lifetimes, which would smooth peaks and dips, are left out.", "A reflectance is a flat surface's at normal incidence, and the colour is that of its mirror reflection in daylight. They and ε are means over polarisations. The film is free-standing and has that mean ε, and the sunlight is AM1.5G. The sphere is far smaller than the wavelength, and a value for a range is a mean over photon energy. The dip is the lowest clear local minimum from 390 to 750 nm, and its place is only rough.", "These are the figures of the magnetic order that is given, and can change much with that order. The plasma energy and colour can be far off if the moments are false.", "The remaining notes are on the crystal's structure and ground state.", "r²SCAN can give a metal moments that are too large, or that the real one lacks, and can choose the wrong order."], "caution": "Some of these results are doubtful; see the notes after them.", "structure": {"cell": {"a": 6.107, "c": 5.167}, "sites": [["Sc", "6h", 0.3364, 0.1336, 0.25], ["Zn", "2c", "1/3", "2/3", 0.25], ["O", "2b", 0, 0, 0]], "relaxed_in": "r²SCAN", "starting_structure": "a calculated one from the Alexandria database"}, "values": {"unscreened_plasma_energy_of_free_electrons_eV": null, "polarisation_of_plasmon_and_onset": "none, as they are those of the mean ε", "lowest_plasmon_eV": null, "interband_onset_eV": null, "reflectance_percent": {"450 nm": 44, "550 nm": 48, "633 nm": 43, "650 nm": 42}, "permittivity_at_633_nm": {"ε1": 4.8, "ε2": 14}, "dip_in_reflectance": {"wavelength_nm": 650, "reflectance_percent": 42}, "interband_ε2": {"0.5 eV": 47, "0.75 eV": 32, "1 eV": 34, "1.25 eV": 23, "1.5 eV": 17, "2 eV": 14, "3 eV": 9.0, "5 eV": 6.3}, "colour_CIELAB": {"L*": 74, "a*": -5, "b*": 3, "C*": 6}, "sunlight_absorbed_by_an_opaque_piece_percent": 50, "daylight_through_a_10_nm_film_percent": 29, "width_of_hyperbolic_range_eV": 0.0, "absorption_of_a_small_sphere_in_water_um2_per_um3": {"400 to 700 nm": 20, "700 to 1350 nm": 7.0}, "mean_interband_ε2_from_800_to_2500_nm": 29}, "ground_state": {"method": "r²SCAN", "program": "dft", "energy_above_hull_meV_per_atom": 62, "magnetic_order": "ferromagnetic", "kind_of_order_is_decided_in_this_method": false}, "notes_on_the_results": {"notes": ["In this method it is a semimetal, whose few free carriers depend on how the Fermi level is smeared. Their plasma energy comes out about 1.3 eV (1.2 across c and 1.6 along c), which is too rough to count as a value, and the plasmon gets none either.", "The mean ε₂ of the transitions between bands is already over 1 at 0.3 eV, the lowest energy that is looked at, so no onset is given.", "At 633 nm, depending on the polarisation, it reflects 45% across c and 39% along c, a contrast of 5 points by the unrounded values.", "The absorption of a small sphere of it in water has no strong, clear peak between 0.5 and 5 eV, but rises to 65 μm² per μm³ by 5 eV. The sphere's plasmon needs ε₁ near −3.5 and a small ε₂.", "From 2.25 eV to 4.28 eV, ε₁ is negative for one polarisation and positive for another, and that is the widest of several such stretches. But to count as hyperbolic it has to be larger in size than ε₂ in both, and no such range is 0.05 eV wide. Within that stretch it comes nearest at 4.04 eV, where ε is −1.7 + 6.2i across c and 2.6 + 7.1i along c.", "The remaining notes are on the crystal's structure and ground state.", "The crystal lies 62 meV per atom above another structure of this formula, one from OQMD in space group Pm-3m.", "The magnetic order is undecided, since a rougher run with opposed spins, which are slight within the atomic spheres, ended near or below parallel spins and wasn't followed up."]}, "run_times": {"this_property": ["r²SCAN single point with independent-particle optics (10 atoms, 640 k-points, 133 bands, k·p interpolation between the k-points, spin-polarised): 47 s on 16 vCPUs (AMD EPYC)."]}}